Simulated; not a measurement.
{"formula": "LiMnInCl4", "space_group": "P2_1/m", "property": "refractive index and optical absorption", "method": {"name": "r²SCAN+U+rVV10 by independent particles, moved to HSE06's gap, without excitons, local fields, phonons or spin–orbit coupling", "program": "dft", "known_error": "We have no test on magnets, and in our tests on 54 other crystals with direct gaps over 1.2 eV, it missed the refractive index measured below the gap by 3% on average."}, "notes": ["In a magnet one shift for all transitions is crude, and those within an ion's own shell, which colour many such crystals, are missing. Local fields would lower the index and the absorption most for light polarised perpendicular to its layers. In our tests on four layered semiconductors, that index less the one within the layers was 0.2 to 0.6 too high, so a large birefringence may be half the real one, and a small one many times too small or of the wrong sign.", "Spin–orbit coupling, which is left out, may change the gap and this spectrum.", "The onsets share the error of HSE06's gap. We have no test on such salts of divalent manganese, and in our tests on ten ionic halides without moments, to which it gave 4 to 6 eV, HSE06 was 1.1 to 2.6 eV narrower than the measured band gap.", "Coordinates of k are in the reciprocal axes of the conventional cell.", "The remaining notes are on the crystal's structure and ground state.", "In our tests on five chlorides and bromides, the gap in r²SCAN with a U was up to 1.5 eV too narrow.", "r²SCAN+U+rVV10 can choose the wrong magnetic order, or give one to a crystal that really has none."], "caution": "The crystal's structure or ground state is in some doubt; see the notes after the results.", "values": {"refractive_index_at_long_wavelengths": 1.92, "electronic_permittivity": 3.7, "refractive_index_at_589_nm": 1.98, "refractive_index_at_589_nm_by_polarisation": {"at 6° from a": 1.96, "along b": 1.96, "nearly perpendicular to the ab plane": 2.03}, "birefringence_at_long_wavelengths": 0.062, "birefringence_at_589_nm": 0.071, "abbe_number": 22, "onset_of_direct_absorption_at_1_per_μm_eV": 4.51, "onset_above_band_gap_eV": 0.11, "onset_of_direct_absorption_at_10_per_μm_eV": 4.61, "direct_absorption_at_589_nm_per_μm": 0, "efficiency_of_an_ideal_solar_cell_0.5_μm_thick_by_direct_absorption_percent": 0.0}, "structure": {"cell": {"a": 6.309, "b": 6.703, "c": 7.98, "beta": 97.82}, "sites": [["Li", "2e", 0.1435, 0.25, 0.3099], ["Mn", "2e", 0.6705, 0.25, 0.4467], ["In", "2e", 0.3125, 0.25, 0.9044], ["Cl", "2e", 0.0509, 0.25, 0.5795], ["Cl", "2e", 0.8107, 0.25, 0.1598], ["Cl", "4f", 0.3987, -0.0053, 0.3036]], "relaxed_in": "r²SCAN+U+rVV10 (U = 1.7 eV on Mn)", "starting_structure": "a calculated one from the Alexandria database"}, "ground_state": {"method": "r²SCAN+U+rVV10", "program": "dft", "energy_above_hull_meV_per_atom": 81, "magnetic_order": "antiferromagnetic"}, "notes_on_the_results": {"notes": ["Every transition is moved up by 0.60 eV, which makes the least direct gap 4.51 eV, as in HSE06. The band gap in HSE06 is 4.40 eV, and without phonons nothing is absorbed between the two.", "The transition across r²SCAN+U+rVV10's least direct gap, at a point near k = (0.5, 0.42, −0.5), is weak: its Kane energy 2|p|²/m is 0.45 eV, as a mean over polarisations. The first transition at that point whose mean Kane energy is 1 eV or more lies 0.15 eV higher.", "Up to 12 eV, the mean ε₂, smoothed by 0.1 eV, has peaks of 5.6 at 6.3 eV and 3.5 at 10.5 eV.", "The remaining notes are on the crystal's structure and ground state.", "The crystal's relaxation moved far from the starting structure."]}, "run_times": {"this_property": ["HSE06 single point with band energies (14 atoms, 3×3×3 k-mesh, bands at 10 k-points, spin-polarised): 50 s on 16 vCPUs (Intel Xeon).", "r²SCAN+U+rVV10 single point with independent-particle optics (14 atoms, 120 k-points, 60-point k-mesh for the optics, 131 bands, k·p interpolation between the k-points, spin-polarised): 91 s on 16 vCPUs (Intel Xeon).", "r²SCAN+U+rVV10 single point with independent-particle optics (14 atoms, 120 k-points, 1 k-point for the optics, 42 empty bands, spin-polarised): 60 s on 16 vCPUs (Intel Xeon).", "Together these used 54 vCPU-minutes."]}}